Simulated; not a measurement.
{"formula": "Ni2PdB", "space_group": "Cmcm", "property": "plasma frequency and Fermi velocity", "method": {"name": "r²SCAN", "program": "The DFT code and BoltzTraP2 26.3.1", "known_error": "In our tests on 28 metals, its plasma frequencies missed the measured ones by 13% in the median and were mostly too high, most of all in the magnets Fe and FeSn, at 1.7 and 2.6 times the measured."}, "notes": ["BoltzTraP2 interpolated the bands from 404 irreducible k-points. The sums over the Fermi surface are at 300 K, without spin–orbit coupling. The plasma frequency is Drude's, unscreened. All electrons are taken to have one mean free path λ, which isn't calculated. Correlations that make electrons heavier are left out."], "structure": {"cell": {"a": 2.962, "b": 8.32, "c": 6.663}, "sites": [["Ni", "8f", 0, 0.1468, 0.0657], ["Pd", "4c", 0, 0.4311, 0.25], ["B", "4c", 0, 0.7249, 0.25]], "relaxed_in": "r²SCAN", "starting_structure": "a calculated one from the Alexandria database"}, "values": {"plasma_frequency_eV": 4.46, "rms_fermi_velocity_1e5_m_per_s": 3.6, "resistivity_times_mean_free_path_1e-16_ohm_m2": 9.55, "lowest_plasma_frequency_eV": 4.22, "highest_plasma_frequency_eV": 4.7, "resistivity_times_mean_free_path_along_best_axis_1e-16_ohm_m2": 9.14, "resistivity_times_mean_free_path_along_worst_axis_1e-16_ohm_m2": 10.2}, "ground_state": {"method": "r²SCAN", "program": "dft", "energy_above_hull_meV_per_atom": 49, "magnetic_order": "none"}, "notes_on_the_results": {"notes": ["The plasma frequency is 4.70 eV along c, 4.44 along b and 4.22 along a, with a root mean square of 4.46. On their own k-mesh, these sums have 0.60 states per eV and atom at the Fermi level.", "The resistivity times λ is 9.14 × 10⁻¹⁶ Ω m² along c, 9.38 along b and 10.2 along a, with a harmonic mean of 9.55."]}, "run_times": {"this_property": ["r²SCAN single point with band energies (8 atoms, 600 k-points, bands at 168 k-points): 18 s on 4 vCPUs (AMD EPYC).", "r²SCAN single point with band energies, 2 runs (8 atoms, 600 k-points): 10 s (bands at 404 k-points) and 11 s (bands at 320 k-points) on 16 vCPUs (AMD EPYC).", "BoltzTraP2, band interpolation and Boltzmann transport, 2 runs (8 atoms, 6 bands): 5 s (404 irreducible k-points) and 6 s (168 irreducible k-points) on 4 vCPUs (AMD EPYC).", "Together these used 7.5 vCPU-minutes."]}}